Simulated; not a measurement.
{"formula": "Ba2SrO3", "space_group": "Fddd", "property": "band gap", "method": {"name": "HSE06, without phonons or spin–orbit coupling, but for the values that name the coupling", "program": "dft", "known_error": "In our tests on 150 semiconductors to which it gave 1 to 4 eV, HSE06 missed the measured gap by 0.3 eV on average, and was up to about 1 eV too narrow in ionic ones."}, "notes": ["Coordinates of k are in the reciprocal axes of the conventional cell."], "structure": {"origin_choice": 2, "cell": {"a": 7.67, "b": 10.831, "c": 22.971}, "sites": [["Ba", "16g", 0.125, 0.125, 0.0405], ["Ba", "16g", 0.125, 0.125, 0.3771], ["Sr", "16g", 0.125, 0.125, 0.5422], ["O", "16e", 0.3887, 0.125, 0.125], ["O", "32h", 0.1187, 0.3687, 0.7116]], "relaxed_in": "r²SCAN", "starting_structure": "a calculated one from the Alexandria database"}, "values": {"band_gap_eV": 3.67, "gap_type": "direct", "valence_top_at": "Γ", "conduction_bottom_at": "Γ", "least_direct_gap_eV": 3.67, "band_gap_with_spin_orbit_eV": 3.64}, "ground_state": {"method": "r²SCAN", "program": "dft", "energy_above_hull_meV_per_atom": 19, "band_gap_eV": 2.7, "magnetic_order": "none"}, "notes_on_the_results": {"notes": ["The conduction bands are as low at the zone-boundary point k = (0, 1, 0), to within 0.01 eV.", "The gap with spin–orbit coupling is HSE06's, less the 0.03 eV that the coupling takes from the gap in r²SCAN on this structure."]}, "run_times": {"this_property": ["HSE06 single point with band energies (24 atoms, 25 k-points, bands at 6 k-points): 51 s on 16 vCPUs (AMD EPYC).", "r²SCAN+SOC single point with band energies (24 atoms, 25 k-points, with a search for the band edges over many further k-points): 27 s on 16 vCPUs (AMD EPYC).", "Together these used 21 vCPU-minutes.", "Of these, the runs added for a study of the band edges with spin–orbit coupling (methods run: r²SCAN+SOC) used 7.2 vCPU-minutes.", "A calculation may also rest on runs that weren't added for it."]}}